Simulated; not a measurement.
{"material": "amorphous Zn₅₅In₃₇Sn₈ oxide", "family": "amorphous oxide semiconductors", "design": {"base": "Zn", "second": "Sn", "second_percent": 8, "third": "In", "third_percent": 37, "fourth": null, "fourth_percent": 0}, "nominal_atomic_percent": {"In": 16.34, "O": 55.85, "Sn": 3.53, "Zn": 24.28}, "method": "One cell of this glass, which learned potentials quenched from the melt and DFT then relaxed. One cell's values scatter about the glass's. Springs kept the hot anions from pairing. So fast a quench leaves more disorder than a real glass has, and the composition may really crystallise or unmix. VASP then calculated the cells in r²SCAN+rVV10 at one k-point, without spin. A cell counts as relaxed if no force is over 0.15 eV/Å. A learned potential proposes how the ions follow a strain or a field, and directions in which it slides are pinned. That can leave one cell's modulus a fifth too high. The moduli are Voigt's averages, an upper bound. Neighbours are counted within 1.32 times the cation's usual distance to its three nearest anions, and their means are over the cations. The mean bond length averages each kind of bond's median. The formation energy is from the elements' crystals and molecules, whose runs had their own cutoff and k-meshes, with no correction. The electrons' responses are plain r²SCAN's. ε∞ is from our DFT code, by perturbation theory on a 3×3×3 mesh, with the cells as VASP had relaxed them. The ions' part of κ is VASP's, with Born charges from a finite field at one k-point. The spectrum is VASP's, of independent electrons on a 3×3×3 mesh, with the empty bands raised by HSE06's shift. Tauc's line is fitted where α is 30,000 to 200,000 per cm, and no gap is given where it ends well below the cells' lowest transitions. The index is at 633 nm, from our DFT code's ε∞, with that spectrum's dispersion.", "check_against_measurements": {"summary": "Against measurements on dense films and bulk glasses of oxides and oxynitrides, this method's mean error, and its root-mean-square error in a change, were: density 1% low and 5% (45 cases); Young's modulus 18% low and 21% (29 cases); index 1% high and 3% (34 cases); dielectric constant κ 3% low and 37% (76 cases); Tauc gap 13% low and 23% (31 cases, and 1 with no value). Over amorphous materials of all sorts, they were 1% high and 2% for 50 bond lengths, and 1% high and 13% for 53 coordination numbers. No formation energy or thermal conductivity was compared. Those cases had ε∞ from VASP's finite field at one k-point, so the index and κ with our DFT code's ε∞ haven't been compared with measurements.", "properties": {"density": {"bar": "met", "least_change_taken_as_resolved": "12%"}, "Young's modulus": {"bar": "missed, with an error in a change of 21% (23% among films), against a bar of 11% and 64% for predicting no change", "least_change_taken_as_resolved": "26%"}, "refractive index": {"bar": "missed, with an error in a change of 4.1% among films, against a bar of 3.5% and 19% for predicting no change", "least_change_taken_as_resolved": "7%"}, "dielectric constant κ": {"bar": "missed, with an error in a change of 37% (45% among films), against a bar of 15% and 90% for predicting no change", "least_change_taken_as_resolved": "57%"}, "mean bond length": {"bar": "missed, with an error in a change of 2.7% among films, against a bar of 2% and 22% for predicting no change", "least_change_taken_as_resolved": "4%"}, "mean coordination number": {"bar": "missed, with an error in a change of 13% (15% among films), against a bar of 10% and 69% for predicting no change", "least_change_taken_as_resolved": "17%"}}}, "atoms_in_the_cell": {"In": 16, "O": 54, "Sn": 3, "Zn": 24}, "density_g_per_cm3": 6.201, "youngs_modulus_gpa": 101.918, "mean_coordination": 4.814, "mean_bond_length_angstrom": 2.073, "formation_energy_ev_per_atom": -1.659, "static_dielectric_constant": 13.519, "refractive_index": 2.18, "bulk_modulus_gpa": 113.216, "shear_modulus_gpa": 37.748, "electronic_dielectric_constant": 4.431, "hse06_gap_between_levels_at_gamma_ev": 1.841, "failures": [], "structure_from_the_learned_potential": {"cubic_cell_side_angstrom": 10.78, "positions_angstrom": {"In": [[3.75, 0.506, 2.885], [8.453, 10.451, 0.37], [9.58, 8.025, 2.84], [0.79, 5.72, 4.072], [2.635, 6.028, 6.955], [5.304, 9.577, 10.344], [7.912, 7.389, 10.158], [2.621, 8.296, 2.165], [7.805, 1.359, 8.398], [9.819, 2.938, 5.916], [2.608, 3.739, 9.3], [7.716, 5.463, 4.601], [9.573, 6.764, 6.735], [2.45, 3.071, 5.548], [5.455, 4.491, 10.278], [7.47, 0.438, 3.608]], "O": [[3.903, 8.149, 0.343], [2.559, 9.255, 6.205], [3.962, 9.329, 3.499], [10.135, 8.738, 6.467], [7.399, 7.297, 6.345], [9.106, 2.873, 7.974], [3.462, 4.046, 7.238], [8.798, 1.434, 4.864], [1.114, 4.82, 2.226], [9.274, 8.969, 9.84], [1.246, 7.122, 0.817], [3.741, 10.568, 9.134], [5.706, 4.348, 4.863], [4.442, 2.676, 9.639], [6.327, 8.301, 8.836], [8.453, 10.527, 7.292], [4.533, 0.464, 0.929], [9.457, 3.962, 0.601], [9.49, 6.537, 4.271], [10.734, 1.817, 2.051], [5.921, 9.797, 5.765], [1.525, 2.112, 10.078], [6.003, 3.434, 1.239], [7.911, 4.013, 3.101], [2.816, 5.11, 4.82], [6.856, 8.829, 0.841], [0.967, 7.846, 3.46], [8.771, 4.772, 6.222], [1.325, 8.399, 9.416], [3.554, 5.17, 10.582], [1.588, 5.506, 8.827], [5.623, 1.38, 3.822], [4.5, 6.971, 5.94], [6.213, 4.97, 8.263], [9.132, 6.744, 1.203], [6.074, 1.965, 7.209], [6.584, 6.034, 0.367], [0.856, 6.564, 6.068], [7.794, 1.175, 1.721], [0.499, 3.666, 4.626], [2.768, 2.164, 3.623], [3.977, 6.623, 2.503], [8.96, 6.266, 8.714], [3.544, 7.482, 8.322], [0.859, 2.259, 6.831], [9.57, 1.01, 9.849], [6.726, 0.456, 9.94], [8.328, 9.386, 4.004], [2.077, 10.42, 1.641], [0.956, 10.62, 7.938], [3.48, 1.259, 6.357], [10.05, 9.647, 1.614], [0.512, 10.543, 4.637], [6.388, 6.814, 3.598]], "Sn": [[2.506, 9.321, 8.178], [4.556, 5.918, 4.224], [2.589, 6.851, 10.092]], "Zn": [[5.428, 3.806, 6.878], [9.477, 10.407, 5.505], [10.694, 5.521, 0.954], [8.232, 4.593, 8.187], [9.06, 2.694, 2.328], [5.326, 0.898, 5.723], [0.92, 8.573, 5.277], [1.614, 0.458, 6.083], [10.469, 2.378, 0.159], [2.743, 0.705, 0.05], [7.937, 4.995, 1.341], [0.102, 8.575, 0.146], [7.107, 9.179, 7.298], [6.883, 8.325, 4.747], [4.226, 8.891, 5.336], [5.784, 6.834, 7.583], [0.241, 1.586, 8.549], [10.047, 9.619, 8.214], [4.348, 1.456, 8.167], [5.611, 7.318, 1.586], [0.469, 0.061, 2.713], [1.258, 3.038, 2.799], [6.064, 3.209, 3.165], [5.987, 1.673, 0.549]]}}, "structure_relaxed_by_dft": {"cubic_cell_side_angstrom": 10.74, "positions_angstrom": {"In": [[3.69, 0.508, 2.861], [8.349, 10.451, 0.447], [9.563, 7.955, 2.799], [0.767, 5.681, 4.037], [2.629, 6.0, 6.908], [5.252, 9.558, 10.325], [7.863, 7.397, 10.11], [2.631, 8.246, 2.144], [7.798, 1.42, 8.42], [9.794, 2.928, 5.932], [2.568, 3.71, 9.255], [7.735, 5.271, 4.51], [9.464, 6.686, 6.662], [2.45, 3.062, 5.524], [5.402, 4.578, 10.191], [7.185, 0.194, 3.707]], "O": [[3.84, 8.13, 0.3], [2.567, 9.234, 6.155], [3.983, 9.299, 3.447], [10.066, 8.676, 6.429], [7.366, 7.362, 6.435], [9.284, 2.816, 8.011], [3.44, 4.028, 7.209], [8.695, 1.471, 4.742], [0.996, 4.79, 2.165], [9.175, 9.004, 9.811], [1.228, 7.143, 0.807], [3.69, 10.539, 9.097], [5.72, 4.27, 4.796], [4.417, 2.671, 9.649], [6.289, 8.385, 8.802], [8.457, 10.602, 7.228], [4.467, 0.479, 0.917], [9.476, 4.146, 0.047], [9.431, 6.487, 4.258], [10.656, 1.822, 2.063], [5.999, 9.849, 5.571], [1.469, 2.117, 10.074], [6.096, 3.473, 1.126], [7.999, 3.916, 2.965], [2.812, 5.071, 4.757], [6.796, 8.817, 0.891], [0.977, 7.803, 3.449], [8.705, 4.7, 6.214], [1.254, 8.341, 9.318], [3.472, 5.143, 10.565], [1.517, 5.462, 8.783], [5.505, 1.407, 3.807], [4.483, 6.971, 5.867], [6.002, 5.085, 8.253], [9.084, 6.707, 1.174], [6.084, 1.996, 7.222], [6.591, 6.035, 0.358], [0.835, 6.5, 6.041], [7.693, 1.067, 1.913], [0.463, 3.635, 4.582], [2.722, 2.148, 3.608], [4.004, 6.597, 2.479], [9.046, 6.344, 8.705], [3.513, 7.45, 8.268], [0.899, 2.251, 6.796], [9.452, 1.046, 9.916], [6.66, 0.485, 9.908], [8.353, 9.28, 4.004], [2.043, 10.351, 1.615], [0.917, 10.58, 7.905], [3.471, 1.257, 6.362], [9.993, 9.612, 1.606], [0.497, 10.524, 4.611], [6.424, 6.702, 3.581]], "Sn": [[2.477, 9.29, 8.13], [4.572, 5.854, 4.192], [2.541, 6.825, 10.03]], "Zn": [[5.49, 3.861, 6.878], [9.446, 10.366, 5.457], [10.676, 5.57, 0.83], [9.145, 4.505, 8.863], [9.025, 2.28, 2.913], [5.287, 0.994, 5.722], [0.91, 8.517, 5.273], [1.6, 0.46, 6.06], [10.327, 2.411, 0.262], [2.667, 0.69, 0.031], [7.966, 4.845, 1.219], [0.084, 8.612, 0.113], [7.13, 9.222, 7.255], [6.958, 8.159, 4.746], [4.255, 8.884, 5.287], [5.731, 6.874, 7.591], [0.223, 1.567, 8.559], [9.987, 9.54, 8.169], [4.334, 1.469, 8.16], [5.666, 7.285, 1.628], [0.452, 0.035, 2.684], [1.253, 3.037, 2.763], [6.132, 3.102, 3.035], [5.794, 1.759, 0.396]]}}, "run_times": ["r²SCAN response to a field in our DFT code, 4 runs (97 to 100 atoms): 27 to 33 s each on one H100."]}